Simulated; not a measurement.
{"formula": "Cs2LiPS4", "space_group": "P-1", "property": "spin–orbit splittings at the band edges", "method": {"name": "r²SCAN with spin–orbit coupling", "program": "dft", "known_error": "In our tests on 11 semiconductors with no atom heavier than tellurium, r²SCAN's split-off energies were typically 5% under the measured ones (in Carrier and Wei, arXiv:cond-mat/0403409), while its gaps are usually too narrow, and its spin splittings have had only one test against measurement (Sakano et al., arXiv:1205.3005)."}, "notes": ["The bands, and so the gap, were made self-consistent with spin–orbit coupling, with no atom moved.", "The crystal has an inversion, which with time reversal keeps every level twofold, so no band's spins are split.", "Coordinates of k are in the reciprocal axes of the conventional cell.", "The remaining notes are on the crystal's structure and ground state.", "The gap in r²SCAN+rVV10 is typically 20 to 30% too narrow, by our tests."], "caution": "The crystal's structure or ground state is in some doubt; see the notes after the results.", "values": {"r²SCAN_gap_without_the_coupling_eV": 3.29, "r²SCAN_gap_with_the_coupling_eV": 3.29, "valence_top_at": "near k = (0.08, −0.12, 0.08)", "conduction_bottom_at": "near k = (0.29, 0.02, 0)", "valence_spin_splitting_meV": 0, "valence_spin_splitting_coefficient_α_eV_Å": 0, "conduction_spin_splitting_meV": 0, "conduction_spin_splitting_coefficient_α_eV_Å": 0}, "structure": {"cell": {"a": 6.567, "b": 7.124, "c": 10.581, "alpha": 73.92, "beta": 76.12, "gamma": 71.34}, "sites": [["Cs", "2i", 0.2125, 0.2554, 0.09], ["Cs", "2i", 0.2759, 0.0003, 0.697], ["Li", "2i", 0.1612, 0.5618, 0.5574], ["P", "2i", 0.351, 0.6326, 0.272], ["S", "2i", 0.2402, 0.3823, 0.3776], ["S", "2i", 0.2406, 0.8464, 0.3868], ["S", "2i", 0.2419, 0.7478, 0.094], ["S", "2i", 0.3142, 0.4581, 0.7593]], "relaxed_in": "r²SCAN+rVV10", "starting_structure": "a guess, made by putting other elements into another crystal's structure, and relaxing or resizing it with learned potentials"}, "ground_state": {"method": "r²SCAN+rVV10", "program": "dft", "energy_above_hull_meV_per_atom": 14, "magnetic_order": "none"}, "notes_on_the_results": {"notes": ["Without the coupling, neither edge is a threefold level that lies clear of the other bands, so no split-off energy is given.", "The remaining notes are on the crystal's structure and ground state.", "The crystal lies 14 meV per atom above another structure of this formula, one from our own calculations in space group C2/c."]}, "run_times": {"this_property": ["r²SCAN single point (16 atoms, 24 k-points): 18 s on 4 vCPUs (Intel Xeon).", "r²SCAN single point (16 atoms, 90 k-points): 11 s on 16 vCPUs (Intel Xeon).", "r²SCAN single point with band energies, 3 runs (16 atoms, 24 k-points): from 9 s (bands at 45 k-points) to 17 s (bands at 77 k-points) on 16 vCPUs (Intel Xeon), summing to 38 s.", "r²SCAN+SOC single point with band energies (16 atoms, 24 k-points, with a search for the band edges over many further k-points): 37 s on 16 vCPUs (Intel Xeon).", "Together these used 24 vCPU-minutes."]}}